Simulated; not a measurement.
{"formula": "BiS2", "space_group": "C2/m", "property": "core-level shift in X-ray photoemission", "of": {"line": "Bi 4f", "reference": "bismuth, in space group 166"}, "method": {"name": "r²SCAN without spin–orbit coupling, with a core electron taken out of one atom in a supercell of 36 atoms, and the valence electrons relaxed (ΔSCF). Our own script subtracts the reference crystal's result", "program": "VASP 6.6.1, with our DFT code and pydefect 0.10.1 for a charged supercell's images", "known_error": "In our tests on 31 lines of mostly covalent crystals with a gap and no oxygen or halogen, it missed the measured shifts by 0.3 eV on average, usually too high, and by about 0.9 in diamond, AlN and ZnS, while in ionic oxides most shifts were about 1 eV too high."}, "notes": ["The hole leaves the supercell charged. The screening part includes a correction of +0.18 eV for its periodic images, with the electrons' permittivity of 9.3 to 13.3 that our DFT code gives in r²SCAN.", "Counted from the valence band's top, as the known error's measurements of such crystals are too, a shift tells as much of that top as of the atom's charge. Counted from the Fermi level, as most spectra are, the line would lie higher by up to that top's real distance from the conduction band. The top is r²SCAN's, whose error differs between kinds of state, so a small shift between two crystals with unlike tops may be the functional's.", "The sites of Bi are numbered as the structure lists them, and a value without a site is the mean over its atoms.", "A positive shift is a higher binding energy than the reference's. The initial-state part is from the level's depth in the ground state, and the screening part is positive where the hole is screened less well than in the reference. Satellites, vibrations and surfaces are left out.", "The level's depth is from the crystal's own cell, and the screening part from two runs of the supercell with the same settings, with the hole and without. There the hole's atom is a species of its own, and the others may have softer PAW files.", "The reference was calculated at its measured structure.", "The remaining notes are on the crystal's structure and ground state.", "Without spin–orbit coupling, the gap in r²SCAN+rVV10 of a compound of Pb, Bi or Po can be far wider than the real one, as it is in PbTe and Bi₂Te₃.", "With spin–orbit coupling a gap in r²SCAN+rVV10 is usually too narrow, so it needn't be nearer the real one than the gap without."], "caution": "Some of these results are doubtful; see the notes after them.", "structure": {"cell": {"a": 15.835, "b": 4.021, "c": 11.404, "beta": 127.47}, "sites": [["Bi", "4i", 0.1053, 0, 0.3844], ["Bi", "4i", 0.203, 0, 0.1047], ["S", "4i", 0.1565, 0, 0.841], ["S", "4i", 0.2866, 0, 0.6509], ["S", "4i", 0.4229, 0, 0.4653], ["S", "4i", 0.4642, 0, 0.052]], "relaxed_in": "r²SCAN+rVV10", "starting_structure": "a calculated one from the Materials Project"}, "values": {"binding_energy_from_the_valence_band_top_eV": 157.66, "binding_energy_shift_eV": 0.66, "initial_state_part_eV": 0.22, "screening_part_eV": 0.44, "binding_energy_from_the_valence_band_top_by_site_eV": {"Bi1": 157.67, "Bi2": 157.65}, "binding_energy_shift_by_site_eV": {"Bi1": 0.67, "Bi2": 0.65}, "initial_state_part_by_site_eV": {"Bi1": 0.25, "Bi2": 0.2}, "screening_part_by_site_eV": {"Bi1": 0.42, "Bi2": 0.45}, "counted_from": "the valence band's top", "reference_counted_from": "the Fermi level"}, "ground_state": {"method": "r²SCAN+rVV10", "program": "our DFT code", "energy_above_hull_meV_per_atom": 11, "magnetic_order": "none"}, "notes_on_the_results": {"notes": ["In the supercell of the reference, bismuth, the hole raises the Fermi level by 0.3 eV, so these energies may all be too low by up to that much."]}, "run_times": {"this_property": ["Our DFT code, r²SCAN DFPT permittivity and Born charges with their ground state (12 atoms, 81 k-points, 576-point k-mesh for the field's response in a reduced basis): 3.5 min on 16 vCPUs (AMD EPYC).", "pydefect, image-charge correction: 2 s on 4 vCPUs (AMD EPYC).", "Its runs, timed or not, include those on its reference."]}}